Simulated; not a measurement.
{"formula": "MgV2O2F6", "space_group": "C2", "property": "a calculation that gave no result", "of": {"calculation": "a switching path"}, "method": {"name": "a switching path, for the crystal as relaxed in r²SCAN+U (U = 1 eV on V)", "program": "The DFT code for the ground state"}, "notes": ["The remaining notes are on the crystal's structure and ground state.", "In our tests on five chlorides and bromides, the gap in r²SCAN with a U was up to 1.5 eV too narrow. We have tested no fluoride, whose gap may be several eV too narrow.", "r²SCAN+U can choose the wrong magnetic order, or give one to a crystal that really has none.", "A U can give moments to a compound with one d electron that really has none, as it does the metal SrVO₃, and VO₂, whose ions really pair."], "caution": "The crystal's structure or ground state is in some doubt; see the notes after the results.", "structure": {"cell": {"a": 13.388, "b": 4.59, "c": 4.718, "beta": 106.05}, "sites": [["Mg", "2a", 0, 0, 0], ["V", "4c", 0.196, 0.4892, 0.2331], ["O", "4c", 0.2049, 0.2578, 0.5045], ["F", "4c", 0.0852, 0.7399, 0.273], ["F", "4c", 0.0919, 0.2909, 0.9334], ["F", "4c", 0.2015, 0.7887, 0.9177]], "relaxed_in": "r²SCAN+U (U = 1 eV on V)", "starting_structure": "a calculated one from the Materials Project"}, "ground_state": {"method": "r²SCAN+U", "program": "dft", "energy_above_hull_meV_per_atom": 90, "magnetic_order": "ferromagnetic", "kind_of_order_is_decided_in_this_method": false}, "notes_on_the_results": {"notes": ["The polarisation would be the change from a reference, a non-polar structure halfway to the reversed crystal, and each one that DFT was given couldn't be relaxed, or changed too far as it relaxed.", "The remaining notes are on the crystal's structure and ground state.", "Another structure of this formula, one from the Materials Project in space group P1, lies 28 meV per atom below the crystal.", "The magnetic order is undecided, since the lowest states are too close to rank with confidence."]}, "run_times": {"this_calculation": ["r²SCAN+U relaxation, 5 runs (11 atoms, spin-polarised): from 5 s (72 k-points, 2 steps) to 1.7 min (64 k-points, 31 steps) on 16 vCPUs, summing to 2.7 min.", "r²SCAN+U single point (11 atoms, 324 k-points, spin-polarised): 10 s on 16 vCPUs (AMD EPYC).", "Together these used 46 vCPU-minutes."]}}